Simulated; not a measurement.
{"formula": "Ni3P", "space_group": "I-4", "property": "relaxed structure and ground state", "method": {"name": "optB88-vdW", "program": "VASP 6.6.1", "in_general": "The crystal is relaxed with density functional theory in VASP, a plane-wave PAW code, using optB88-vdW, a nonlocal van der Waals functional, with spin. DFT starts from a learned potential's guess (PET-MAD or PET-OMat) where that lies near the starting structure, and from the starting structure too where the guess goes far. A few collinear magnetic orders are tried wherever a moment survives, and the relaxation keeps the starting symmetry unless such an order lowers it. All this is at 0 K, for perfectly ordered crystals, without zero-point energy, spin–orbit coupling or a Hubbard U. VASP gives the energies, forces and stresses, and our own optimiser moves the atoms and the cell, with the stress corrected for the finite cutoff."}, "values": {"volume_Å3_per_atom": 11.04, "density_g_per_cm3": 7.78, "formation_energy_eV_per_atom": -0.395, "band_gap_eV": 0.0, "magnetic_order": "none"}, "structure": {"cell": {"a": 8.984, "c": 4.378}, "sites": [["Ni", "8g", 0.0329, 0.1346, 0.2262], ["Ni", "8g", 0.0765, 0.6116, 0.0096], ["Ni", "8g", 0.1678, 0.7206, 0.4948], ["P", "8g", 0.0485, 0.2152, 0.7308]], "relaxed_in": "optB88-vdW", "starting_structure": "a measured one from the Crystallography Open Database", "before_relaxation": {"space_group": "I-4", "cell": {"a": 8.95, "c": 4.385}, "sites": [["Ni", "8g", 0.031, 0.1349, 0.222], ["Ni", "8g", 0.0783, 0.6132, 0.002], ["Ni", "8g", 0.1677, 0.7201, 0.5], ["P", "8g", 0.0458, 0.2131, 0.73]]}}, "measured": ["Measured at an unlisted temperature: a = 8.950 Å and c = 4.385 Å (Skála and Drábek, Mineralogical Magazine, 2003; COD 9011823). The relaxed volume is 0.6% larger. In the measured cell, the relaxed fractional coordinates put every atom within 0.04 Å of its measured place."], "notes_on_the_results": {"notes": ["Relaxed Ni₃P: space group I-4, 16 atoms in the primitive cell, 11.04 Å³ per atom, 7.78 g/cm³", "Neighbours: Ni1 has 4 P (1 at 2.29, 2 at 2.33 and 1 at 2.37 Å) and 7 Ni at 2.49 to 2.66 Å. Ni2 has 2 P at 2.22 and 2.27 Å and 12 Ni at 2.43 to 2.93 Å. Ni3 has 3 P (1 at 2.22, 1 at 2.28 and 1 at 2.34 Å) and 10 Ni at 2.48 to 2.82 Å. P has 9 Ni at 2.22 to 2.37 Å.", "Formation energy: −0.395 eV per atom, from ferromagnetic fcc Ni (space group Fm-3m) and black P (space group Cmce; measured enthalpies start from red P or else from white P, which lies higher).", "Magnetism: no moments. No lower state came from starting with parallel or opposed spins.", "Band gap (optB88-vdW): none, so it is a metal. The density of states at the Fermi level, averaged over about 0.1 eV, is 0.58 per eV per atom."]}, "run_times": {"this_calculation": ["VASP, optB88-vdW single point, 12 runs: from 65 s (16 atoms, 24 k-points, spin-polarised, light settings) to 28 min (32 atoms, 96 k-points, spin-polarised, light settings) on 32 vCPUs, summing to 76 min.", "The learned potential PET-OMat, finite-difference Hessian to precondition DFT's relaxation (16 atoms): 10 s on 4 vCPUs (AMD EPYC).", "VASP, optB88-vdW relaxation (16 atoms, 160 k-points, 3 steps): 5.6 min on 32 vCPUs (Intel Xeon).", "VASP, optB88-vdW single point with band energies (16 atoms, 320 k-points, bands at 101 k-points): 9.1 min on 32 vCPUs (AMD EPYC).", "Together these used 48 vCPU-hours."]}}